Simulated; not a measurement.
{"series": "elimination from an adsorbed fragment, as the top layers change (reaction: SnH₂* → Sn* + H₂(g); crystal: Si; face: (001)-2×1; cover of the other sites: none; site: the two atoms of one dimer, bridged)", "what_changes": "the top layers", "about": "These values are gathered from the members' own records, and the series may have further members that aren't given here. A pair of members is compared in the methods that have both. The methods disagree on it if two put it in opposite orders, each by more than any stated margin, and it's otherwise too close to tell if one is within that margin. Signs are counted likewise. A percentage is null where the mean size is within the margin. Agreement between methods doesn't show that they're right.", "quantities": [{"quantity": "the reaction energy, in eV", "methods_and_checks": ["Plane-wave PAW DFT on slabs in the DFT code, with no zero-point terms. A learned potential proposed the structures, r²SCAN+rVV10 converged them, and any other method is a single point on those. This sort of step hasn't been checked against measurements. Where 17 of our saddles' energies from the gas were set against experiments, mostly for small molecules on silicon and metals, r²SCAN+rVV10 was off by 0.38 eV on average (70% of their mean size), and too low in 16. On the same structures the error was 0.30 eV (55%) in rev-vdW-DF2, 0.28 eV (51%) in RPBE. RPBE has no dispersion term, so can put a state that dispersion binds, as it does a large adsorbed molecule, far too high. The methods' agreement is therefore also counted without it."], "members": [{"member": "the crystal's own, bridging the two atoms of one dimer (Si and Si)", "r²SCAN+rVV10": 0.18, "HSE06-D3(BJ)": 0.22, "rev-vdW-DF2": -0.07, "RPBE": -0.17}, {"member": "with its top layer of Ge, bridging the two atoms of one dimer (Ge and Ge)", "note": "Its own record lists a doubt.", "r²SCAN+rVV10": -0.06, "HSE06-D3(BJ)": 0.17, "rev-vdW-DF2": -0.35, "RPBE": -0.38}], "agreement": {"margin": 0.03, "all methods but RPBE": {"on_each_member's_sign": {"agree": 0, "disagree": 2}, "on_each_pair's_order": {"agree": 1, "disagree": 0}}, "all methods": {"on_each_member's_sign": {"agree": 0, "disagree": 2}, "on_each_pair's_order": {"agree": 1, "disagree": 0}}, "HSE06-D3(BJ) against r²SCAN+rVV10": {"on_each_member's_sign": {"agree": 1, "disagree": 1}, "on_each_pair's_order": {"agree": 1, "disagree": 0}, "mean_difference": 0.135, "mean_absolute_difference_as_percent_of_the_mean_size": 112.5, "mean_absolute_difference_in_changes_between_members_as_percent_of_their_mean_size": 79.2}, "rev-vdW-DF2 against r²SCAN+rVV10": {"on_each_member's_sign": {"agree": 1, "disagree": 1}, "on_each_pair's_order": {"agree": 1, "disagree": 0}, "mean_difference": -0.27, "mean_absolute_difference_as_percent_of_the_mean_size": 225.0, "mean_absolute_difference_in_changes_between_members_as_percent_of_their_mean_size": 16.7}, "RPBE against r²SCAN+rVV10": {"on_each_member's_sign": {"agree": 1, "disagree": 1}, "on_each_pair's_order": {"agree": 1, "disagree": 0}, "mean_difference": -0.335, "mean_absolute_difference_as_percent_of_the_mean_size": 279.2, "mean_absolute_difference_in_changes_between_members_as_percent_of_their_mean_size": 12.5}}}]}